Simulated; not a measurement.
{"property": "binding of a point defect to a dislocation", "host": "C", "host_structure": "diamond-cubic", "dislocation": "Frank partial of interstitial type", "burgers_vector": "1/3⟨111⟩, 2.06 Å long", "line": "⟨110⟩", "fault_plane": "{111}", "form": "5/7 ring, with every atom fourfold (rings as seen along the line)", "defect": "As in place of C", "series": ["Substitutes for C, and its vacancy, at the Frank partial of interstitial type in diamond, by defect", "As in place of C at the dislocations of diamond, by dislocation", "Substitutional As at the Frank partial of interstitial type in diamond-cubic elements, by host"], "definition": "The defect's energy in the perfect crystal less that at its best place found at the core, each over the same cell without it, so that a positive value means attraction. The defect is defined by the atoms added and removed, and may take any shape. The main value has the Fermi level at the middle of each method's own gap, and on each side the charge that HSE06 makes stable there, among those found. The cores' own bands keep their filling.", "cell": "A periodic cell of 624 atoms, 10.1 Å long along the line, has two straight dislocations of opposite sign, joined by a ribbon of extrinsic stacking fault. Each lies 13 Å from the nearest other, and the cell was strained to cancel its mean stress, except along the line. One dislocation takes the defect.", "method": "Plane-wave PAW DFT in our DFT code, at 0 K, with no vibrations or spin–orbit coupling. Every run has a cutoff of 330 eV (the middle of its fade, and below the program's default for many elements) and Gaussian smearing of 0.01 eV. r²SCAN relaxed the structures, at its own lattice. The values in HSE06 and a dielectric-dependent r²SCAN hybrid (17.3% exact exchange, which is 1/ε∞ in r²SCAN) are single points on those. Each supercell's energy follows our DFT code's search for lower electronic states, magnetic ones included. The reference is a perfect supercell of 576 atoms with the same length along the line. Forces are under 0.02 eV/Å, at the k-point (¼, ¼, ¼). Charged cells have Kumagai and Oba's correction, with r²SCAN's static permittivity (a mean of 5.8), and the two cells are aligned by the potential at the atoms farthest from the cores. A charge counts only where our own test finds its carriers bound to the defect, and not spread through the cell or along a core. A carrier that only a hybrid's own relaxation would trap is missed.", "search": "At the core the learned potential PET-MAD made 65 relaxations, from unlike sites and from random leaps. At each charge of the main search another learned potential relaxed 43 starts. DFT relaxed 12 structures: the lowest of those and some sites picked for their strain or bonding, and at other charges its own lowest. The perfect crystal was searched likewise, with 3 in DFT.", "known_errors": "This kind of calculation missed its small check against measurements. In Si, r²SCAN binds neutral O 44% and neutral B 90% more strongly than measured, and neutral Au 53% more weakly, though measurements average over sites. A weaker check of sites, mostly against images of nitride alloys, passed with 9 of 10: in eight cases in GaN, AlN and diamond (four from one experiment) r²SCAN puts the solute on the observed side of the core, as its size alone would, and in GaN it picks the dislocation that gathers more Al, but not the one that gathers more Mg. Binding energies in other hosts, and the charge levels, are unchecked. In 15 repeats, a cell with 1.8 times the atoms changed r²SCAN's binding by 0.025 eV (3%) on average, and by up to 0.08 eV (20%) for a charged dopant in GaAs. In 5, a longer line changed it by 0.016 eV (1%) on average. In 29 random cases, two searches from different seeds, one twice as wide and neither with exchanges of atoms, gave main values within 0.05 eV in 25. For a vacancy and an interstitial in SiC they differed by 0.6 and 0.7 eV (19 and 66%). In 6 cases the energy at some charge differed by over 0.1 eV, so the other charges and the levels are less sure. On 67 bindings in 14 semiconductors, r²SCAN in VASP differed by 0.024 eV (2%) on average, and at most by 0.18 eV (43%), for Cu in InP. That leaves out five in which VASP ended in another spin state, and those in which it gave no value. In 58 tests of r²SCAN, PBEsol and RPBE on small cells, these settings gave forces within 0.5% of those at 600 eV with the default cores.", "charge": {"at_the_core": 0, "in_the_perfect_crystal": 1}, "binding_energy_eV": {"r²SCAN": 4.07, "HSE06": 3.78, "dielectric-dependent r²SCAN hybrid": 4.06}, "agreement": "All find attraction. They span 0.29 eV, or 7% of their mean size.", "by_charge": {"+1": {"r²SCAN at the core": "4 C at 1.80–1.92 Å, 0.0 μB", "r²SCAN in the perfect crystal": "4 C at 1.76 Å, 0.0 μB", "binding_eV": {"r²SCAN": 3.66, "HSE06": 3.65}}, "0": {"r²SCAN at the core": "5 C at 1.78–1.99 Å, 1.0 μB", "r²SCAN in the perfect crystal": "4 C at 1.76–1.77 Å, 1.0 μB", "binding_eV": {"r²SCAN": 6.1, "HSE06": 6.2}}, "−1": {"r²SCAN at the core": "5 C at 1.76–1.97 Å, 0.0 μB", "r²SCAN in the perfect crystal": "leaves electrons in a band"}}, "charge_levels": {"about": "Transitions between the charges that count, in eV above the perfect crystal's valence edge, so with no shallow, hydrogen-like ones. HSE06 has only the charges that r²SCAN makes stable, or nearly so, in or near its gap, at the core or in the crystal. The core's are given only within the window in which the clean core stays neutral, as judged by the clean array's bands and by opening a bond to trap two carriers. Here it's narrowed by a deeper trap, which separate runs found by relaxing a guest's charged form without the guest.", "r²SCAN": {"crystal's_gap": 4.38, "in_the_perfect_crystal": {"+1/0": 4.22}, "window": [0.14, 3.3], "at_the_core": {"+1/0": 1.77, "0/−1": 2.35}, "binding_eV_with_the_Fermi_level_at_the_window's_ends": [3.66, 6.14]}, "HSE06": {"crystal's_gap": 5.29, "in_the_perfect_crystal": {"+1/0": 5.06}, "window": [0.15, 3.95], "at_the_core": {"+1/0": 2.51, "0/−1": 2.89}, "binding_eV_with_the_Fermi_level_at_the_window's_ends": [3.65, 6.15]}}, "by_place": {"about": "r²SCAN's binding at each unlike place that it relaxed, with the charge +1 there and in the perfect crystal.", "columns": ["x from the core's middle (Å)", "y", "the clean site's volume (% over the crystal's)", "nearest atoms", "binding (eV)"], "rows": [[-1.5, 1.5, 18.4, "4 C at 1.80–1.92 Å", 3.66], [-1.5, -0.1, 11.5, "5 C at 1.77–2.21 Å", 3.42], [-0.8, -2.4, 11.7, "4 C at 1.79–1.87 Å", 2.79], [5.0, -7.2, 0.1, "4 C at 1.75–1.77 Å", 0.14, "between the dislocations"], [2.3, -1.1, -14.4, "4 C at 1.69–1.74 Å", -3.36]]}, "structures_in_r²SCAN": {"about": "Of the main states. Atoms are given in Å from the guest, with z along the line, and at the core y normal to {111}. The crystal's nearest neighbours are 1.54 Å apart. A Löwdin charge depends on its basis, and suits only a comparison of the two places.", "clean_core": {"period_ang": 2.52, "in_5.03_ang_of_line": {"rings_of_3_4_5_or_7_atoms": {"5": 4, "7": 6}, "atoms_without_their_four_usual_neighbours": {}}, "shortest_and_longest_bonds_ang": {"C–C": [1.44, 1.8]}, "least_and_greatest_bond_angle_deg": [94, 130]}, "at_the_core": {"ang_from_the_core's_middle": 1.3, "side": "away from the extra half-plane (stretched)", "clean_site's_Voronoi_volume_percent_over_the_crystal's": 11.5, "clean_site's_neighbours": {"C": 4}, "electron's_potential_energy_at_the_clean_site_over_the_far_atoms'_eV": -0.42, "nearest_atoms": "5 C at 1.78–1.99 Å", "ang_off_its_site": 0.37, "host_atoms_that_moved_over_0.3_bonds": 1, "Lowdin_charge_e": 1.26, "moment_added_to_the_cell_muB": 1.0, "guest's_Hirshfeld_moment_muB": 0.05, "atoms": ["As 0.00 0.00 0.00", "C 0.15 -1.00 -1.46", "C 0.52 -0.73 1.65", "C 1.88 0.04 -0.29", "C -0.22 1.94 -0.13", "C -1.91 -0.55 -0.04", "C -0.46 -0.27 -2.53", "C 2.29 0.77 0.95", "C -0.32 -0.08 2.67", "C 0.44 -2.34 1.26", "C -1.01 2.27 1.15", "C 2.15 0.74 -1.57"]}, "in_the_perfect_crystal": {"nearest_atoms": "4 C at 1.76 Å", "ang_off_its_site": 0.0, "host_atoms_that_moved_over_0.3_bonds": 0, "Lowdin_charge_e": 1.35, "moment_added_to_the_cell_muB": 0.0, "charge_correction_eV": 0.2, "atoms": ["As 0.00 0.00 0.00", "C 0.83 -0.59 1.44", "C 0.83 -0.59 -1.44", "C -1.66 -0.59 0.00", "C 0.00 1.76 0.00", "C 0.01 -0.01 2.57", "C 0.01 -0.01 -2.57", "C -2.24 -0.01 1.28", "C -2.24 -0.01 -1.28", "C -0.74 2.11 1.28", "C -0.74 2.11 -1.28", "C 1.48 2.11 0.00", "C 2.23 -0.01 1.30", "C 2.23 -0.01 -1.30", "C -1.50 -2.10 0.00", "C 0.75 -2.10 1.30", "C 0.75 -2.10 -1.30"]}}, "run_times": ["r²SCAN relaxation of the host alone in the dipole's cell, with a search for lower electronic states, in our DFT code (624 atoms): 456 s on 8 vCPUs (AMD EPYC).", "a search of a defect's sites and shapes, with the learned potential PET-MAD, 2 runs (576 to 624 atoms): 233 to 766 s each on 16 vCPUs (AMD EPYC, Intel Xeon).", "r²SCAN relaxation of the defect in the dipole's cell, with a search for lower electronic states, in our DFT code, 12 runs (624 atoms): 16 to 29 s each on one H100.", "relaxations with a learned potential, and not DFT, 7 runs (576 to 624 atoms): 7 to 19 s each on one shared H100.", "r²SCAN relaxation of the host after the guest has left, in the dipole's cell, with a search for lower electronic states, in our DFT code (624 atoms): 18 s on one H100.", "r²SCAN relaxation of the host after the guest has left, in the dipole's cell, with a search for lower electronic states, in our DFT code (624 atoms): 1,022 s on 8 vCPUs (AMD EPYC 9755).", "HSE06 single point of the defect in the dipole's cell, with a search for lower electronic states, in our DFT code, 3 runs (624 atoms): 27 to 29 s each on one H100.", "HSE06 single point of the host alone in the dipole's cell, with a search for lower electronic states, in our DFT code (624 atoms): 30 s on one H200.", "r²SCAN relaxation of carriers that the clean core traps, in the dipole's cell, with a search for lower electronic states, in our DFT code, 2 runs (624 atoms): 412 to 2,054 s each on 8 vCPUs (AMD EPYC).", "dielectric-dependent r²SCAN hybrid single point of the defect in the dipole's cell, with a search for lower electronic states, in our DFT code (624 atoms): 35 s on one H100.", "dielectric-dependent r²SCAN hybrid single point of the host alone in the dipole's cell, with a search for lower electronic states, in our DFT code (624 atoms): 30 s on one H200.", "r²SCAN relaxation of the host alone in the perfect supercell, with a search for lower electronic states, in our DFT code (576 atoms): 261 s on 8 vCPUs (AMD EPYC).", "r²SCAN relaxation of the defect in the perfect supercell, with a search for lower electronic states, in our DFT code, 3 runs (576 atoms): 305 to 657 s each on 8 vCPUs (AMD EPYC).", "HSE06 single point of the defect in the perfect supercell, with a search for lower electronic states, in our DFT code, 2 runs (576 atoms): 25 to 32 s each on one H200.", "HSE06 single point of the host alone in the perfect supercell, with a search for lower electronic states, in our DFT code (576 atoms): 25 s on one H200.", "dielectric-dependent r²SCAN hybrid single point of the defect in the perfect supercell, with a search for lower electronic states, in our DFT code (576 atoms): 36 s on one H200.", "dielectric-dependent r²SCAN hybrid single point of the host alone in the perfect supercell, with a search for lower electronic states, in our DFT code (576 atoms): 42 s on one H200."]}